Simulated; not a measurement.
{"formula": "CaPt2O4", "space_group": "P4_2/mmc", "property": "surface energy and work function", "of": {"face": "(1 1 0)", "termination": "half a plane of CaO2, with Pt at 1.00 Å and 2 O at 1.98 Å beneath it as cut"}, "method": {"name": "r²SCAN on a slab", "program": "dft", "known_error": "In our r²SCAN tests on four faces of Fe and Ni, work functions were 0.25 to 1.0 eV too low, and Fe's mean surface energy matched measurement; other magnets' are untested."}, "notes": ["The slab was started in the crystal's magnetic order, and no other was tried at the face.", "The surface stress is rough: in our test on one face of a metal, it went from 0.8 to 1.9 N/m with the mesh and the thickness.", "The cut leaves half of one plane on each side, and a face that ends in a whole plane can have very different values.", "The cut breaks 17.5 Ca–O (2.47 Å) bonds per nm², for the two new faces together.", "The slab is bare and stoichiometric. A learned potential (PET-OMat) chose its cut and starting positions, from which r²SCAN relaxed it. A reconstruction may have been missed, and no other thickness was tried.", "The values leave out spin–orbit coupling.", "The remaining notes are on the crystal's structure and ground state.", "Without a U, r²SCAN can turn an insulating oxide or halide with moments into a metal.", "r²SCAN can give a metal moments that are too large, or that the real one lacks, and can choose the wrong order."], "caution": "The crystal's structure or ground state is in some doubt; see the notes after the results.", "structure": {"cell": {"a": 5.708, "c": 5.669}, "sites": [["Ca", "2c", 0, 0.5, 0], ["Pt", "4j", 0.2414, 0, 0], ["O", "8n", 0.2426, 0.2426, 0.25]], "relaxed_in": "r²SCAN", "starting_structure": "a calculated one from the Materials Project", "slab": {"atoms": 42, "thickness_A": 12.1, "surface_cell": {"a": 5.67, "b": 8.07, "gamma": 90.0}}}, "values": {"surface_energy_J_per_m2": 0.84, "work_function_eV": 4.4, "tensile_surface_stress_averaged_over_directions_N_per_m": 0.8, "outer_atoms_move_out_from_slab_middle_A": {"O": 0.02, "Ca": -0.36}}, "ground_state": {"method": "r²SCAN", "program": "dft", "energy_above_hull_meV_per_atom": 119, "magnetic_order": "ferromagnetic", "kind_of_order_is_decided_in_this_method": false}, "notes_on_the_results": {"notes": ["The remaining notes are on the crystal's structure and ground state.", "The magnetic order is undecided, since the lowest states are too close to rank with confidence.", "The moments vanish in a run with spin–orbit coupling, so the magnetic order that is given may exist only without it."]}, "run_times": {"this_property": ["The learned potential PET-OMat, first guess at the structure, which DFT may not use (14 atoms): 14 s on 4 vCPUs (AMD EPYC).", "The learned potential PET-OMat, screening and relaxations of candidate slabs, 3 runs (at most 96 atoms): from 82 s (1 face) to 6.9 min (12 faces) on 16 vCPUs, summing to 10 min.", "r²SCAN relaxation in a fixed cell, 4 runs (spin-polarised, cell with vacuum): from 88 s (56 atoms, 25 k-points, 5 steps) to 6.1 min (28 atoms, 49 k-points, 5 steps) on 16 vCPUs (AMD EPYC), summing to 14 min.", "r²SCAN single point, 12 runs (spin-polarised): from 48 s (14 atoms, 1,200 k-points) to 7.4 min (56 atoms, 50 k-points, cell with vacuum) on 16 vCPUs, summing to 25 min.", "Together these used 13 vCPU-hours.", "These runs were for 4 cuts of its faces together."]}}